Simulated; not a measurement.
{"formula": "K4NaCuO2Se", "space_group": "P4/mmm", "property": "effective masses", "method": {"name": "r²SCAN+rVV10 without spin–orbit coupling or phonons, as the bare bands' conductivity masses, averaged over each edge's carriers at 300 K", "program": "The DFT code and BoltzTraP2 26.3.1"}, "notes": ["A carrier's mass is the harmonic mean over directions.", "The distance to the next band is the least at one k-point, among the states within 0.1 eV of the edge.", "Values are capped at 50 mₑ. A heavier mass is only rough, and the interpolation's noise can make it far too light.", "The remaining notes are on the crystal's structure and ground state.", "r²SCAN binds monovalent Cu in oxides too weakly against divalent Cu and the metal, by about 0.1 eV for each Cu atom in our test against measurement. So it makes Cu₂O unstable against CuO and Cu, though the real one is stable.", "r²SCAN+rVV10 puts Cu's and Ag's filled d levels too high, so such a compound's gap is typically 0.6 to 1.1 eV too narrow, and can close."], "caution": "Some of these results are doubtful; see the notes after them.", "values": {"electron_mass_mₑ": 0.63, "electron_masses_by_direction_mₑ": {"in the ab plane": 0.78, "along c": 0.46}, "electron_density_of_states_mass_mₑ": 0.62, "effective_density_of_conduction_states_at_300_K_per_cm3": 1.2e+19, "conduction_bottom_at": "Γ", "distance_to_the_next_conduction_band_eV": 1.47, "hole_mass_mₑ": 5.7, "hole_masses_by_direction_mₑ": {"in the ab plane": 3.9, "along c": "over 50"}, "hole_density_of_states_mass_mₑ": 10, "effective_density_of_valence_states_at_300_K_per_cm3": 8.1e+20, "valence_top_at": "Z", "distance_to_the_next_valence_band_eV": 0.0}, "structure": {"cell": {"a": 5.329, "c": 8.046}, "sites": [["K", "4i", 0, 0.5, 0.2516], ["Na", "1a", 0, 0, 0], ["Cu", "1b", 0, 0, 0.5], ["O", "2g", 0, 0, 0.2784], ["Se", "1c", 0.5, 0.5, 0]], "relaxed_in": "r²SCAN+rVV10", "starting_structure": "a calculated one from the Open Quantum Materials Database"}, "ground_state": {"method": "r²SCAN+rVV10", "program": "dft", "energy_above_hull_meV_per_atom": 32, "magnetic_order": "none"}, "notes_on_the_results": {"notes": ["Holes, whose edge lies at Z: 3.89 mₑ in the ab plane and 67 along c, with a harmonic mean of 5.68. Their density-of-states mass, with all bands and valleys, is 10.1 mₑ. Two bands meet at the edge, to within 5 meV.", "The gap of these bands, 1.39 eV, is well under HSE06's with spin–orbit coupling, 2.51, so their edges may be other states than the real ones, or have other shapes."], "on_the_method": {"known_error": "We have no test on bands as narrow as its holes', whose masses depend strongly on the functional, and whose real carriers often hop as small polarons."}}, "run_times": {"this_property": ["r²SCAN+rVV10 single point with band energies, 2 runs (9 atoms, 36 k-points): 11 s (bands at 20 k-points) and 13 s (bands at 32 k-points) on 4 vCPUs (Intel Xeon).", "r²SCAN+rVV10 single point with band energies, 4 runs (9 atoms, 36 k-points): from 9 s (bands at 132 k-points) to 17 s (bands at 320 k-points) on 16 vCPUs (Intel Xeon), summing to 54 s.", "BoltzTraP2, band interpolation and Boltzmann transport (9 atoms, 3 bands, 280 irreducible k-points): 8 s on 4 vCPUs (AMD EPYC).", "Together these used 17 vCPU-minutes."]}}